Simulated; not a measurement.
{"property": "hyperfine couplings of a paramagnetic defect, as ESR and ENDOR would see them", "host": "bixbyite In₂O₃", "formula": "In2O3", "defect": "Zn on a site of In next to Zr on a site of In", "symbol": "Zn_In–Zr_In", "charge": 1, "spin_S": "1/2", "lies_on": "site 2 of In's 2 kinds (6 O at a mean 2.19 Å in the crystal) and site 2 of In's 2 kinds (6 O at a mean 2.19 Å in the crystal)", "method": "Every coupling is calculated by DFT, and not measured, in the plane-wave PAW program VASP 6.6.1 (a patched build), with the tensors as in Szász, Hornos, Marsman and Gali (Phys. Rev. B 88, 075202). Each is under its method's name: the screened hybrid HSE06; DD-PBE0, an unscreened hybrid with a share of 1/ε∞ = 0.232 of exact exchange (with ε∞ from r²SCAN in our DFT code); the meta-GGA r²SCAN; or the GGA PBEsol. With less exact exchange a trapped carrier tends to spread further. The cell has 160 sites, on r²SCAN's lattice from our DFT code, with the Γ point alone, a cutoff of 400 eV and the PAW files In_d, O, Zn_GW and Zr_sv_GW. The starting structure and the spin came from an earlier search over sites, shapes and spins, in r²SCAN and HSE06 in our DFT code. HSE06 relaxed it at that spin, aiming at forces under 0.05 eV/Å. Each method was then made self-consistent at that one structure and spin, from HSE06's orbitals. The contact term includes VASP's perturbative term for the core's polarisation at O, which VASP finds with a GGA's potential in every method. It leaves out the frozen core's polarisation at In, Zn and Zr. The calculation is scalar-relativistic, with no spin–orbit coupling, and so has no g shift and no orbital term. It has no vibrations either. Nuclear spins, moments and abundances are from EasySpin's table, after Stone (IAEA INDC(NDS)-0658 and 0650). For Zn the quadrupole moment is from Stone's later table (INDC(NDS)-0833).", "lab_check": "For nuclei other than transition-metal guests' own, the method passed its check against 73 measured couplings of 45 centres: HSE06's median error in a coupling's size was 7%, with 65 within 30%. DD-PBE0's was 7%, r²SCAN's 10% and PBEsol's 19%. HSE06's median error in 16 measured quadrupole couplings' sizes was 8%, and 58 of 71 centres had the point group of their source's model. Signs weren't checked, and many of the measured values were read from abstracts or from others' tables. Another 8 measured centres have no finished calculation.", "known_error": "In tests in HSE06 on a few centres, the largest coupling of the atom with the most spin changed by up to 7% in a cell twice as large (5 centres, in SiC, AlN, Si₃N₄ and HfO₂), by up to 3% with a higher cutoff and finer grids (9 centres), and by under 1% when relaxed further (10). In the first two of those tests, weaker couplings changed by up to 11% and 6%. All of those were at the Γ point. For five more centres in smaller cells of InGaZnO₄, In₂O₃ and ZnO, three of them at a mean-value point, the higher cutoff and finer grids changed none by over 4%. In narrower gaps the spin reaches further, and the errors are larger: for Se⁺ in Si, in PBEsol, 512 sites on a mesh changed the nearest Si's coupling by about 20%, and a weaker one by over a factor of two. Each PAW file was tested on a few small radicals or free ions, against all-electron X2C in PySCF in the same functional, with the coupling's operator by our own code. Each isotope below has VASP's error in a for the worst test with s-like spin, and for the worst with pure p or d spin, whose a comes from polarisation alone, where there was such a test. Those errors are percentages of the all-electron HSE06 value, and a positive one lies on the side away from zero. With p or d spin, much of r²SCAN's and PBEsol's difference from HSE06 in a is this error in the core's treatment, so b and the atoms' spins compare the functionals more fairly. The field gradients weren't tested in that way. Quadrupole couplings of B, Zn, Ga, Ge and In may be somewhat off. Searching 61 defects again, with three times the random moves, found a lower state at 7 of their 183 stable charges (4%).", "definitions": "Couplings are for H = S·A·I, with the state's whole spin S, and include the sign of the isotope's magnetic moment. The isotropic part a is the contact term. The axial part b is half of the dipolar principal value of largest size, so an axial tensor has a + 2b along its axis and a − b across it. At g = 2, 28.0 MHz splits a line by 1 mT. Vzz is the electric field gradient's principal value of largest size, and η is |Vxx − Vyy|/|Vzz|. In the methods other than HSE06, b and Vzz are from the principal values whose axes lie nearest to HSE06's. An atom's spin is the net spin, in electrons, of all the space that is nearer to it than to any other atom, so a vacancy's is shared among its neighbours. The parts by angular momentum are those within its PAW sphere, which misses much of a diffuse orbital and can take in some of a neighbour's. Places are in Å from the defect's middle. They and the axes are in the Cartesian frame of the primitive cell below. A small v is a vacancy.", "notes": ["A small a of Zr is rough, and wasn't used in finding the point group. The couplings were calculated with VASP's fine grid doubled. "], "structure_in_HSE06": {"in_words": "One Zn lies on a 6-fold site of In, with 5 O at 2.05 to 2.18 Å. One Zr lies on a 6-fold site of In, with 6 O at 2.06 to 2.19 Å. Those two atoms are 3.69 Å apart.", "atoms_as_element_x_y_z_spin": ["Zn 0.14 1.38 1.21 0.00", "Zr -0.14 -1.38 -1.21 0.00", "O -0.86 -0.14 0.27 0.00", "O 1.32 0.09 2.28 0.04", "O 1.37 -0.47 -2.29 0.00", "O 1.38 -2.29 -0.14 0.00", "O -0.85 -2.66 -2.72 0.00", "O -1.00 2.66 -0.10 0.00", "O 1.75 2.26 0.05 0.02", "O -1.24 2.25 2.65 0.02", "O -1.33 0.03 -2.40 0.00", "O -1.32 -2.81 -0.05 0.00", "O 1.52 2.86 2.95 0.83"]}, "spin_on_all_atoms_by_element": {"HSE06": {"In": -0.02, "O": 1.02, "Zn": 0.0, "Zr": 0.0}, "DD-PBE0": {"In": -0.02, "O": 1.02, "Zn": 0.0, "Zr": 0.0}, "r²SCAN": {"In": -0.02, "O": 1.02, "Zn": 0.01, "Zr": 0.0}, "PBEsol": {"In": -0.02, "O": 1.0, "Zn": 0.01, "Zr": 0.0}}, "isotopes": {"⁶⁷Zn": {"I": "5/2", "γ/2π_MHz/T": 2.669, "Q_barn": 0.122, "natural_abundance_percent": 4.1, "tests_on_radicals": {"with s-like spin": {"all_electron_a_in_HSE06_MHz": 577, "VASP's_error_percent": {"HSE06": -2, "r²SCAN": -1, "PBEsol": 0}}, "VASP's_error_in_b_in_HSE06_percent": 3}}, "⁹¹Zr": {"I": "5/2", "γ/2π_MHz/T": -3.975, "Q_barn": -0.176, "natural_abundance_percent": 11.22, "tests_on_radicals": {"with pure d spin": {"all_electron_a_in_HSE06_MHz": 241, "VASP's_error_percent": {"HSE06": 16, "r²SCAN": 58}}, "with s-like spin": {"all_electron_a_in_HSE06_MHz": -255, "VASP's_error_percent": {"HSE06": -12, "r²SCAN": -9, "PBEsol": -10}}, "VASP's_error_in_b_in_HSE06_percent": 0}}, "¹⁷O": {"I": "5/2", "γ/2π_MHz/T": -5.774, "Q_barn": -0.0256, "natural_abundance_percent": 0.038, "tests_on_radicals": {"with s-like spin": {"all_electron_a_in_HSE06_MHz": -275, "VASP's_error_percent": {"HSE06": 3, "r²SCAN": 15, "PBEsol": 6}}, "with pure p spin": {"all_electron_a_in_HSE06_MHz": -58.8, "VASP's_error_percent": {"HSE06": 5, "r²SCAN": 69, "PBEsol": 19}}, "VASP's_error_in_b_in_HSE06_percent": 2}}, "¹¹⁵In": {"I": "9/2", "γ/2π_MHz/T": 9.386, "Q_barn": 0.77, "natural_abundance_percent": 95.71, "tests_on_radicals": {"with s-like spin": {"all_electron_a_in_HSE06_MHz": 3007, "VASP's_error_percent": {"HSE06": -3, "r²SCAN": 0, "PBEsol": 1}}, "with pure p spin": {"all_electron_a_in_HSE06_MHz": -489, "VASP's_error_percent": {"HSE06": -3, "r²SCAN": 2, "PBEsol": -2}}, "VASP's_error_in_b_in_HSE06_percent": 0}}}, "about_the_shells": "No symmetry was imposed on the runs. The approximate point group has those of the crystal's operations that keep the nearby atoms within 0.07 Å (0.2 Å in a flexible network, if its bonds match), and the main spins and their couplings within 15%, in HSE06 or on a mesh if one was run. Spins and tensors are averaged over it, since the supercell and its k-point often have less symmetry than the defect. Where they split like nuclei by more than that, the group found is too low. A shell is the nuclei of one element that lie about as far from the defect's middle and whose principal values match within about 5% of the largest, by symmetry or by chance. Its values are their mean, and its place, neighbours and axis are those of one of them. Only the defect's own atoms, those with the most spin and the most strongly coupled are given, and none that lies nearly as close to the defect's image in the next cell. The values are for one frozen structure, whose spin can be gathered on fewer atoms than ESR finds. A real centre that hops or tunnels between like distortions shows their average, and one on another of the host's sites may differ.", "approximate_point_group": "C1", "shells": [{"nucleus": "⁶⁷Zn", "count": 1, "role": "the defect's own", "place_Å": "0.14 1.38 1.21", "from_the_nearest_atom_with_the_most_spin_Å": 2.67, "neighbours": "5 O at 2.05 to 2.18 Å", "spin_on_each_atom": {"HSE06": 0.001, "DD-PBE0": 0.001, "r²SCAN": 0.007, "PBEsol": 0.015}, "spin_in_its_sphere_in_HSE06": {"s": -0.004, "p": -0.004, "d": 0.01}, "isotropic_a_MHz": {"HSE06": -16.6, "DD-PBE0": -16.5, "r²SCAN": -16.7, "PBEsol": -9.92}, "axial_b_MHz": {"HSE06": 1.07, "DD-PBE0": 1.1, "r²SCAN": 1.71, "PBEsol": 2.09}, "principal_values_in_HSE06_MHz": [-17.9, -17.4, -14.4], "axis_of_b_in_HSE06": "0.47 0.69 0.54", "quadrupole_coupling_eQVzz/h_MHz": {"HSE06": -13.3, "DD-PBE0": -13.3, "r²SCAN": -13.2, "PBEsol": -12.3}, "η_in_HSE06": 0.35}, {"nucleus": "⁹¹Zr", "count": 1, "role": "the defect's own", "place_Å": "-0.14 -1.38 -1.21", "from_the_nearest_atom_with_the_most_spin_Å": 6.17, "neighbours": "6 O at 2.06 to 2.19 Å", "spin_on_each_atom": {"HSE06": 0.0, "DD-PBE0": 0.0, "r²SCAN": 0.0, "PBEsol": 0.0}, "isotropic_a_MHz": {"HSE06": 0.1, "DD-PBE0": 0.09, "r²SCAN": 0.19, "PBEsol": 0.5}, "axial_b_MHz": {"HSE06": -0.07, "DD-PBE0": -0.07, "r²SCAN": -0.13, "PBEsol": -0.21}, "principal_values_in_HSE06_MHz": [0.18, 0.15, -0.03], "axis_of_b_in_HSE06": "-0.17 0.63 0.76", "quadrupole_coupling_eQVzz/h_MHz": {"HSE06": 32.9, "DD-PBE0": 32.8, "r²SCAN": 32.8, "PBEsol": 32.7}, "η_in_HSE06": 0.27}, {"nucleus": "¹⁷O", "count": 1, "role": "the one with the most spin in HSE06", "place_Å": "1.52 2.86 2.95", "neighbours": "3 In at 2.17 to 2.27 Å", "spin_on_each_atom": {"HSE06": 0.831, "DD-PBE0": 0.823, "r²SCAN": 0.721, "PBEsol": 0.572}, "spin_in_its_sphere_in_HSE06": {"s": 0.012, "p": 0.672}, "isotropic_a_MHz": {"HSE06": -47.5, "DD-PBE0": -45.7, "r²SCAN": -88.6, "PBEsol": -23.6}, "core's_part_of_a_in_HSE06_MHz": 107, "axial_b_MHz": {"HSE06": -123, "DD-PBE0": -122, "r²SCAN": -109, "PBEsol": -84.0}, "principal_values_in_HSE06_MHz": [-294, 76.1, 75.5], "axis_of_b_in_HSE06": "0.45 0.63 0.63", "quadrupole_coupling_eQVzz/h_MHz": {"HSE06": -13.2, "DD-PBE0": -13.1, "r²SCAN": -10.9, "PBEsol": -7.37}, "η_in_HSE06": 0.06}, {"nucleus": "¹¹⁵In", "count": 1, "place_Å": "-0.24 3.71 3.89", "from_the_nearest_atom_with_the_most_spin_Å": 2.17, "neighbours": "6 O at 2.15 to 2.19 Å", "spin_on_each_atom": {"HSE06": -0.009, "DD-PBE0": -0.009, "r²SCAN": -0.009, "PBEsol": -0.007}, "spin_in_its_sphere_in_HSE06": {"s": -0.005, "p": -0.007, "d": -0.001}, "isotropic_a_MHz": {"HSE06": -114, "DD-PBE0": -113, "r²SCAN": -114, "PBEsol": -105}, "axial_b_MHz": {"HSE06": -3.2, "DD-PBE0": -3.2, "r²SCAN": -3.31, "PBEsol": -2.33}, "principal_values_in_HSE06_MHz": [-120, -112, -109], "axis_of_b_in_HSE06": "0.99 -0.07 -0.08", "quadrupole_coupling_eQVzz/h_MHz": {"HSE06": -110, "DD-PBE0": -109, "r²SCAN": -98.8, "PBEsol": -96.5}, "η_in_HSE06": 0.02}, {"nucleus": "¹¹⁵In", "count": 1, "place_Å": "2.81 1.10 3.54", "from_the_nearest_atom_with_the_most_spin_Å": 2.26, "neighbours": "6 O at 2.12 to 2.26 Å", "spin_on_each_atom": {"HSE06": -0.006, "DD-PBE0": -0.006, "r²SCAN": -0.006, "PBEsol": -0.005}, "spin_in_its_sphere_in_HSE06": {"s": -0.003, "p": -0.005, "d": -0.001}, "isotropic_a_MHz": {"HSE06": -61.0, "DD-PBE0": -60.1, "r²SCAN": -60.8, "PBEsol": -63.7}, "axial_b_MHz": {"HSE06": -2.33, "DD-PBE0": -2.29, "r²SCAN": -2.4, "PBEsol": -1.99}, "principal_values_in_HSE06_MHz": [-65.7, -59.9, -57.6], "axis_of_b_in_HSE06": "0.75 -0.58 0.31", "quadrupole_coupling_eQVzz/h_MHz": {"HSE06": 171, "DD-PBE0": 170, "r²SCAN": 153, "PBEsol": 141}, "η_in_HSE06": 0.54}, {"nucleus": "¹¹⁵In", "count": 1, "place_Å": "2.79 3.68 1.26", "from_the_nearest_atom_with_the_most_spin_Å": 2.27, "neighbours": "6 O at 2.14 to 2.27 Å", "spin_on_each_atom": {"HSE06": -0.005, "DD-PBE0": -0.005, "r²SCAN": -0.005, "PBEsol": -0.004}, "spin_in_its_sphere_in_HSE06": {"s": -0.002, "p": -0.004, "d": -0.001}, "isotropic_a_MHz": {"HSE06": -56.1, "DD-PBE0": -55.1, "r²SCAN": -57.7, "PBEsol": -63.0}, "axial_b_MHz": {"HSE06": -1.87, "DD-PBE0": -1.83, "r²SCAN": -1.92, "PBEsol": -1.64}, "principal_values_in_HSE06_MHz": [-59.8, -55.2, -53.3], "axis_of_b_in_HSE06": "-0.63 -0.24 0.74", "quadrupole_coupling_eQVzz/h_MHz": {"HSE06": 172, "DD-PBE0": 171, "r²SCAN": 157, "PBEsol": 154}, "η_in_HSE06": 0.4}, {"nucleus": "¹⁷O", "count": 1, "place_Å": "1.40 4.63 4.93", "from_the_nearest_atom_with_the_most_spin_Å": 2.66, "neighbours": "4 In at 2.15 to 2.27 Å", "spin_on_each_atom": {"HSE06": 0.081, "DD-PBE0": 0.084, "r²SCAN": 0.113, "PBEsol": 0.133}, "spin_in_its_sphere_in_HSE06": {"s": 0.002, "p": 0.075}, "isotropic_a_MHz": {"HSE06": -12.5, "DD-PBE0": -12.1, "r²SCAN": -17.7, "PBEsol": -7.17}, "core's_part_of_a_in_HSE06_MHz": 12.4, "axial_b_MHz": {"HSE06": -14.5, "DD-PBE0": -15.0, "r²SCAN": -19.4, "PBEsol": -21.3}, "principal_values_in_HSE06_MHz": [-41.5, 2.16, 1.8], "axis_of_b_in_HSE06": "-0.14 0.66 0.74", "quadrupole_coupling_eQVzz/h_MHz": {"HSE06": -1.19, "DD-PBE0": -1.2, "r²SCAN": -1.27, "PBEsol": -1.36}, "η_in_HSE06": 0.51}, {"nucleus": "¹⁷O", "count": 1, "place_Å": "1.32 0.09 2.28", "from_the_nearest_atom_with_the_most_spin_Å": 2.86, "neighbours": "1 Zn at 2.05 Å and 3 In at 2.19 to 2.24 Å", "spin_on_each_atom": {"HSE06": 0.04, "DD-PBE0": 0.042, "r²SCAN": 0.055, "PBEsol": 0.069}, "spin_in_its_sphere_in_HSE06": {"s": 0.001, "p": 0.038}, "isotropic_a_MHz": {"HSE06": -4.1, "DD-PBE0": -3.87, "r²SCAN": -6.54, "PBEsol": -2.86}, "core's_part_of_a_in_HSE06_MHz": 6.21, "axial_b_MHz": {"HSE06": -7.43, "DD-PBE0": -7.59, "r²SCAN": -9.52, "PBEsol": -11.1}, "principal_values_in_HSE06_MHz": [-19.0, 3.47, 3.18], "axis_of_b_in_HSE06": "-0.06 1.00 0.07", "quadrupole_coupling_eQVzz/h_MHz": {"HSE06": -1.32, "DD-PBE0": -1.34, "r²SCAN": -1.52, "PBEsol": -1.82}, "η_in_HSE06": 0.44}], "agreement_between_methods": {"about": "Each is against HSE06. The overlap is 1 − Σ|s − s′|/Σ(|s| + |s′|) over all atoms, and is 1 where their spins are the same. The counts and the mean are over the shells above that have a principal value of 5 MHz or more in HSE06, and the mean is of the changes' sizes, in the principal value whose axis lies nearest to that of HSE06's largest. DD-PBE0 has nearly HSE06's share of exact exchange in this host, so their agreement is little test.", "DD-PBE0": {"overlap_of_the_atoms'_spins": 0.99, "shells_with_the_same_sign_of_a": "7 of 7", "same_strongest_shell": true, "mean_change_in_the_largest_principal_value_percent": 1}, "r²SCAN": {"overlap_of_the_atoms'_spins": 0.9, "shells_with_the_same_sign_of_a": "7 of 7", "same_strongest_shell": true, "mean_change_in_the_largest_principal_value_percent": 12}, "PBEsol": {"overlap_of_the_atoms'_spins": 0.75, "shells_with_the_same_sign_of_a": "7 of 7", "same_strongest_shell": true, "mean_change_in_the_largest_principal_value_percent": 19}}, "host_crystal": {"space_group": "Ia-3", "primitive_cell_Å": ["5.0785 5.0785 5.0785", "5.0785 -5.0785 -5.0785", "-5.0785 5.0785 -5.0785"], "supercell_matrix": [[-1, 1, 0], [-1, -1, -2], [-1, -2, -1]], "nearest_image_Å": 14.4}, "run_times": ["a rough start in PBEsol or PBEsol+U, an HSE06 relaxation, and the couplings in HSE06 and then in the three other methods, in VASP (160 atoms): 9,967 s on 32 vCPUs (AMD EPYC)."]}